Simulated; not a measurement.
{"formula": "BaTi4O9", "space_group": "Pmmn", "property": "lattice thermal conductivity", "of": {"temperature_K": 300}, "method": {"name": "the phonons' Boltzmann equation with three-phonon, four-phonon and isotope scattering, and wave-like tunnelling between branches, on forces from r²SCAN", "program": "The DFT code, phono3py 4.13 and FourPhonon 1.3, with our own scripts for the force constants", "known_error": "In our test of r²SCAN near 300 K on 7 crystals with such strongly damped phonons, it was typically a factor of 1.4 from the measured value, and mostly too low."}, "notes": ["The crystal is taken as perfectly ordered, and any mixing of its elements on one kind of site, as in a solid solution, would usually lower the conductivity, and greatly if their masses differ widely.", "The conductivity is a mean over directions, for the perfect lattice as it is at 0 K, whether or not that survives to this temperature.", "The force constants were fitted to the forces in 50 randomly displaced supercells, with Born charges found by perturbation theory with r²SCAN.", "The strongest bonds set the cubic forces' share, which says little of a loosely held atom.", "The carriers' medians are weighted by the heat that each mode carries, and that of the free path needn't be the product of the other two. These medians follow whichever modes still carry the heat, so more scattering can raise them.", "The carriers' speed along a direction is only its part that way, and the figures that name no direction are of the mean.", "Branches are counted from the lowest at each wavevector.", "The phonons' mesh has 231 wavevectors, and a listed mode's share of the heat is that of all its equivalent wavevectors together. The modes nearest Γ also stand for the longer waves that the mesh misses, so their shares, and those of the lowest frequencies, depend on the mesh.", "Tunnelling between branches is in the conductivity, and is left out of the shares of the heat and of the medians. Tunnelling isn't calculated again for any figure in grains, with one isotope or without four-phonon scattering.", "The grains' walls are taken to scatter every phonon.", "Wavevectors q are in the reciprocal axes of the conventional cell.", "The remaining notes are on the crystal's structure and ground state.", "In a wide-gap oxide of Ti, V, Nb, Ta, Mo or W, the gap in r²SCAN is typically 0 to 15% below the measured edge of absorption, by our tests."], "caution": "Some of these results are doubtful; see the notes after them.", "values": {"conductivity_W_per_m_K": 2.4, "conductivity_by_axis_W_per_m_K": {"a": 3.5, "b": 1.7, "c": 2.0}, "isotopically_pure_conductivity_W_per_m_K": 2.4, "conductivity_in_100_nm_grains_W_per_m_K": 2.2, "lattice_thermal_diffusivity_mm2_per_s": 0.95, "isochoric_heat_capacity_MJ_per_m3_K": 2.52, "heat_carriers": {"median_free_path_nm": 2.2, "median_speed_km_per_s": 2.6, "median_lifetime_ps": 0.83, "percent_of_heat_capacity_that_carries_half_the_heat": 6.2}, "heat_carriers_along_the_best_direction": {"median_speed_km_per_s": 2.1, "median_lifetime_ps": 0.73, "percent_of_heat_capacity_that_carries_half_the_heat": 5.3}, "heat_carriers_along_the_worst_direction": {"median_speed_km_per_s": 2.0, "median_lifetime_ps": 1.7, "percent_of_heat_capacity_that_carries_half_the_heat": 0.36}, "frequency_below_which_heat_is_carried_cm-1": {"50%": 141, "90%": 380}, "percent_of_heat_by_frequency_cm-1": {"0 to 100": 38, "100 to 200": 24, "200 to 300": 15, "300 to 400": 14, "400 to 500": 4, "500 to 600": 2, "over 600": 3}, "percent_of_heat_by_branch": {"1": 8, "2": 11, "3": 2, "4": 1, "5": 7, "6": 2, "7 to 84": 69}, "modes_that_carry_the_most_heat": [{"branch": 5, "at": "q = (0, 1/3, 0)", "equivalent_wavevectors": 2, "frequency_cm-1": 54, "speed_km_per_s": 5.8, "lifetime_ps": 7.1, "percent_of_heat": 2.8}, {"branch": 2, "at": "q = (0, 0, 1/7)", "equivalent_wavevectors": 2, "frequency_cm-1": 26, "speed_km_per_s": 3.2, "lifetime_ps": 19, "percent_of_heat": 2.2}, {"branch": 2, "at": "q = (1/11, 0, 0)", "equivalent_wavevectors": 2, "frequency_cm-1": 28, "speed_km_per_s": 3.3, "lifetime_ps": 15, "percent_of_heat": 1.9}, {"branch": 2, "at": "q = (0, 1/3, 0)", "equivalent_wavevectors": 2, "frequency_cm-1": 24, "speed_km_per_s": 2.9, "lifetime_ps": 19, "percent_of_heat": 1.9}, {"branch": 2, "at": "q = (1/11, 1/3, 0)", "equivalent_wavevectors": 4, "frequency_cm-1": 40, "speed_km_per_s": 2.8, "lifetime_ps": 10, "percent_of_heat": 1.6}, {"branch": 1, "at": "q = (0, 0, 1/7)", "equivalent_wavevectors": 2, "frequency_cm-1": 26, "speed_km_per_s": 3.0, "lifetime_ps": 15, "percent_of_heat": 1.5}, {"branch": 2, "at": "q = (1/11, 1/3, 1/7)", "equivalent_wavevectors": 8, "frequency_cm-1": 45, "speed_km_per_s": 2.2, "lifetime_ps": 7.5, "percent_of_heat": 1.3}, {"branch": 1, "at": "q = (1/11, 0, 0)", "equivalent_wavevectors": 2, "frequency_cm-1": 26, "speed_km_per_s": 3.4, "lifetime_ps": 8.4, "percent_of_heat": 1.1}], "heat_capacity_weighted_anharmonic_linewidth_percent_of_frequency": 4.0, "cubic_forces_at_classical_thermal_displacements_percent_of_harmonic": 15, "four_phonon_percent_of_heat_carrying_phonons_scattering": 10, "tunnelling_percent_of_conductivity": 29}, "measured": ["Measured: thermal conductivity 0.02 W/(cm K) (ceramic, 298 K)."], "structure": {"origin_choice": 2, "cell": {"a": 3.786, "b": 14.571, "c": 6.323}, "sites": [["Ba", "2a", 0.25, 0.25, 0.2118], ["Ti", "4e", 0.25, 0.538, 0.695], ["Ti", "4e", 0.25, 0.6284, 0.248], ["O", "2b", 0.25, 0.75, 0.1604], ["O", "4e", 0.25, 0.0104, 0.3485], ["O", "4e", 0.25, 0.0994, 0.7593], ["O", "4e", 0.25, 0.5956, 0.938], ["O", "4e", 0.25, 0.6511, 0.5431]], "relaxed_in": "r²SCAN", "starting_structure": "a calculated one from the Materials Project"}, "ground_state": {"method": "r²SCAN", "program": "dft", "energy_above_hull_meV_per_atom": 9, "magnetic_order": "none"}, "notes_on_the_results": {"notes": ["The conductivity would be 9% higher without four-phonon scattering, and 1% lower in the relaxation-time approximation.", "Our own correction for the longest sound waves, which phono3py's mesh samples poorly, gives 6% of the conductivity.", "At 300 K its phonons are strongly damped. Heat then also shifts their frequencies, which is left out, and can change the value by a third or more.", "A separate calculation of its harmonic spectrum, by frozen waves, found no imaginary mode at its own wavevectors."]}, "run_times": {"this_property": ["Drawing of randomly displaced supercells: 2 s on 4 vCPUs (AMD EPYC).", "r²SCAN single point, 54 runs: from 9 s (112 atoms, 2 k-points) to 47 s (140 atoms, 6 k-points) on 16 vCPUs (AMD EPYC), summing to 16 min.", "r²SCAN DFPT permittivity and Born charges with their ground state (28 atoms, 24 k-points, 24-point k-mesh for the density and further k-points of its own for the field's response): 24 s on 16 vCPUs (AMD EPYC).", "phono3py and FourPhonon, phonon Boltzmann transport with three-phonon scattering and randomly sampled four-phonon processes, after a fit of force constants to given forces (28 atoms, 231 three-phonon q-points): 5.6 min on 16 vCPUs (AMD EPYC).", "Together these used 5.9 vCPU-hours."]}}